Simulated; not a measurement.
{"formula": "Cu2Au2Sn", "space_group": "P4/mbm", "property": "electric field gradients and quadrupole couplings", "method": {"name": "r²SCAN", "program": "dft", "known_error": "These runs use's own PAW data, which differ from the ground state's."}, "notes": ["The gradients are for atoms at rest. Vzz is the tensor's principal value of largest size. A coupling is the size of eQVzz/h, for the isotope's tabulated quadrupole moment Q (Stone, IAEA, INDC(NDS)-0833, 2021).", "Spin–orbit coupling is left out, which can move the gradients at and beside Au and Sn. In our tests it moved some heavy elements' by next to nothing, and Bi's in Bi₂Se₃ by over half."], "caution": "Some of these results are doubtful; see the notes after them.", "values": {"sites": {"Cu": {"Vzz_1e21_V_per_m2": 2.85, "asymmetry": 0.7, "isotope": "63Cu", "quadrupole_coupling_size_MHz": 15.2, "highest_NQR_line_MHz": 8.17}, "Au": {"Vzz_1e21_V_per_m2": 12.2, "asymmetry": 0.27, "Vzz_axis": "at right angles to c", "isotope": "197Au", "quadrupole_coupling_size_MHz": 162, "highest_NQR_line_MHz": 81.9}, "Sn": {"Vzz_1e21_V_per_m2": null}}}, "structure": {"cell": {"a": 7.413, "c": 3.046}, "sites": [["Cu", "4g", 0.1571, 0.6571, 0], ["Au", "4h", 0.3613, 0.8613, 0.5], ["Sn", "2b", 0, 0, 0.5]], "relaxed_in": "r²SCAN", "starting_structure": "a calculated one from the Alexandria database"}, "ground_state": {"method": "r²SCAN", "program": "dft", "energy_above_hull_meV_per_atom": 99, "magnetic_order": "none"}, "notes_on_the_results": {"notes": ["In 10²¹ V/m², Vzz comes out as −0.98 (asymmetry 0.00) at Sn. That isn't given as a value, since it changes much with the k-points.", "By Löwdin's projections in the DFT code, Au's d orbitals hold 9.73 electrons, and dxy + dx²−y² − (dxz + dyz)/2 − dz² is +0.04, with z along the axis of Vzz. These counts move charge from anions to cations, so they compare only between sites with like neighbours, and to about 0.03 electron. A positive imbalance makes Vzz more positive, but uneven p orbitals, which aren't counted, often outweigh it.", "The gradient at Au is less sure than the known error says. Those of linear gold(I) were 11 to 38% too small, and those of square-planar gold(III) up to 1.9 mm/s off, most of all where the measured one is near zero.", "At Cu, a coarser mesh of k-points may change the gradient by up to a quarter, or by 0.04 × 10²¹ V/m² where it is small."]}, "run_times": {"this_property": ["r²SCAN single point with electric field gradients (10 atoms, 2,304 k-points): 2.4 min on 4 vCPUs (Intel Xeon).", "r²SCAN single point with electric field gradients on a coarser k-mesh as a check (10 atoms, 1,100 k-points): 86 s on 4 vCPUs (Intel Xeon).", "r²SCAN single point (10 atoms, 500 k-points): 79 s on 4 vCPUs (Intel Xeon).", "Together these used 20 vCPU-minutes."]}}